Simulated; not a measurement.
{"formula": "ZrTi5Rh6", "space_group": "Cmmm", "property": "magnetocrystalline anisotropy and orbital moments", "method": {"name": "r²SCAN with spin–orbit coupling, in the projected form, by second variation, summed by tetrahedra", "program": "dft", "known_error": "On 20 ferromagnetic metals in our tests, given their measured structures and orders, it had the measured easy direction for 16 and the anisotropy constant within a factor of two for 10, but another order can reverse its sign. r²SCAN has no unique form for spins that can tilt. On 60 random magnets with small cells, in the DFT code but with smearing, older PAW data and coarser k-meshes, the spin–orbit part in its multicollinear form, which we trust less, differed from the projected form's by a median of 21%, and had the other sign for 6. In the projected form, second variation came within 10% of self-consistent runs for 56 of the 58 of those that had both."}, "notes": ["The anisotropy is for 0 K, and includes the dipolar energy. We haven't tested the orbital moments against measurements.", "An element's sites are numbered as they come in the structure.", "The remaining notes are on the crystal's structure and ground state.", "r²SCAN can give a metal moments that are too large, or that the real one lacks, and can choose the wrong order."], "caution": "Some of these results are doubtful; see the notes after them.", "values": {"anisotropy_constant_MJ_per_m3": 0.0014, "anisotropy_energy_meV_per_magnetic_atom": 0.0008, "hard_axis": "c", "direction_is_clear_of_the_k_point_error": false, "spin_magnetisation_T": 0.13, "orbital_moments_μB": {"spins along b": {"Zr": -0.005, "Ti2": -0.007}, "spins along a": {"Zr": -0.005, "Ti2": -0.009}}}, "structure": {"cell": {"a": 4.216, "b": 12.6, "c": 6.913}, "sites": [["Zr", "2a", 0, 0, 0], ["Ti", "2d", 0, 0, 0.5], ["Ti", "4i", 0, 0.3225, 0], ["Ti", "4j", 0, 0.3339, 0.5], ["Rh", "4l", 0, 0.5, 0.2702], ["Rh", "8n", 0, 0.168, 0.2751]], "relaxed_in": "r²SCAN", "starting_structure": "a calculated one from the Alexandria database"}, "ground_state": {"method": "r²SCAN", "program": "dft", "energy_above_hull_meV_per_atom": 31, "magnetic_order": "ferromagnetic"}, "notes_on_the_results": {"notes": ["Spin–orbit coupling is added to the collinear state by second variation. In r²SCAN the spin moments within atomic spheres are Zr 0.11, Ti1 0.03, Ti2 0.70 μB.", "The easiest direction comes out as b. Spins along a cost 0.0008 meV per magnetic atom more, and along c, the hardest, 0.0269. The barrier between the first two is K = 0.0014 MJ/m³, to within about 0.0172 from the k-points and how they are summed. K is too near its error, so which direction is easier isn't settled.", "In meV per magnetic atom, the energy along a less that along b is made of −0.0069 from spin–orbit coupling in second variation with smearing, +0.0090 from removing the smearing and −0.0013 from the dipolar fields between the atoms (without a sample's shape). Half the change in each element's spin–orbit energy is Zr −0.0044, Ti −0.0008, Rh −0.0014. That splits what two elements cause together equally between them, and would add up to the first part if second order were exact. The shares leave out what removing the smearing adds, so they are at best a rough guide to which element causes the anisotropy.", "Orbital moments are means over a site's atoms, projected on orthogonalised (Löwdin) atomic orbitals, in second variation, and positive where parallel to the atom's spin.", "The anisotropy field 2|K|/M would be 0.0283 T and the hardness 0.33, but no field, magnetic hardness or energy product is given as a value, since K's sign isn't settled.", "The dipolar part is summed over the spin density of the run without spin–orbit coupling. It leaves out each atom's field on itself, taking an atom to be all the points that lie nearest to it.", "In its projected form, r²SCAN sees the spin density only along the direction that is being tested, so a tilt of the spins away from that direction has no exchange field.", "The finest k-mesh has 2,400 points. The directions' energies are summed on it by tetrahedra, which have no smearing but converge more slowly with the k-mesh. The density, the spin and orbital moments and the elements' shares have a Gaussian smearing of 0.1 eV. The PAW data and the cutoff, of 495 eV, are the defaults of the DFT code."]}, "run_times": {"this_property": ["r²SCAN single point (12 atoms, 300 k-points, spin-polarised): 26 s on 8 vCPUs (Intel Xeon).", "NumPy and SciPy, dipolar sum over the spin density: 5 s on 8 vCPUs (Intel Xeon).", "r²SCAN single point with force-theorem magnetic anisotropy, continued from the converged state (12 atoms, 300 k-points, 2,400-point k-mesh for the non-self-consistent bands, spin-polarised): 4.3 min on 8 vCPUs (Intel Xeon).", "Together these used 39 vCPU-minutes."]}}